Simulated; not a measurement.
{"formula": "Ni2ZrSnO6", "space_group": "R3", "property": "infrared spectrum", "method": {"name": "r²SCAN+U (U = 2.4 eV on Ni), from the harmonic vibrations at Γ and the Born charges, with those charges from Berry phases, and with the electronic permittivity in HSE06", "program": "dft", "known_error": "In our tests of r²SCAN on 200 measured infrared and Raman lines of 41 crystals, half of the frequencies were within 1.6% and nine in ten within 7%, soft ones worst, but no intensity was compared with a measurement; none of those tests was on a magnet."}, "notes": ["In our tests HSE06's electronic permittivity was 5% below the measured one in MnO, and 7 to 25% below PBEsol+U's in four oxides.", "By symmetry, the optical modes are 9A + 9E, seen in both Raman and infrared spectra.", "Only a few kinds of bond are examined in naming a mode's motion, so it may also stretch others.", "The lines are at their harmonic, transverse frequencies. Stability away from Γ wasn't calculated. Intensities are areas, averaged over directions and for a mole of the formula as it's written. A relative one has the largest as 100. Brackets give the direction of the field that is absorbed. Only the main shares of the kinetic energy are given.", "The values leave out spin–orbit coupling.", "The remaining notes are on the crystal's structure and ground state.", "In our tests on oxides of divalent Mn or Ni, the gap in r²SCAN with a U was mostly too narrow, by up to 1.8 eV.", "r²SCAN+U can choose the wrong magnetic order, or give one to a crystal that really has none."], "values": {"infrared_active_lines": 18, "strongest_line_cm-1": 391, "its_intensity_km_per_mol": 1850, "total_intensity_km_per_mol": 8132, "highest_polar_longitudinal_frequency_cm-1": 719, "lines": [{"frequency_cm-1": 168, "symmetry": "A (∥ c)", "relative_intensity": 0, "raman_active": true, "kinetic_energy": "Ni 56%, Zr 25%, Sn 17%"}, {"frequency_cm-1": 197, "symmetry": "E (⊥ c)", "relative_intensity": 13, "raman_active": true, "kinetic_energy": "Zr 43%, Sn 27%, Ni 23%"}, {"frequency_cm-1": 201, "symmetry": "A (∥ c)", "relative_intensity": 8, "raman_active": true, "kinetic_energy": "Ni 50%, Sn 24%, Zr 18%"}, {"frequency_cm-1": 215, "symmetry": "E (⊥ c)", "relative_intensity": 4, "raman_active": true, "kinetic_energy": "Ni 79%"}, {"frequency_cm-1": 266, "symmetry": "E (⊥ c)", "relative_intensity": 2, "raman_active": true, "kinetic_energy": "Ni 43%, O 25%, Sn 19%"}, {"frequency_cm-1": 288, "symmetry": "A (∥ c)", "relative_intensity": 38, "raman_active": true, "kinetic_energy": "O 42%, Ni 30%, Zr 22%"}, {"frequency_cm-1": 289, "symmetry": "E (⊥ c)", "relative_intensity": 12, "raman_active": true, "kinetic_energy": "O 82%"}, {"frequency_cm-1": 308, "symmetry": "A (∥ c)", "relative_intensity": 34, "raman_active": true, "kinetic_energy": "O 43%, Ni 32%, Sn 18%"}, {"frequency_cm-1": 322, "symmetry": "E (⊥ c)", "relative_intensity": 37, "raman_active": true, "kinetic_energy": "O 84%"}, {"frequency_cm-1": 391, "symmetry": "E (⊥ c)", "relative_intensity": 100, "raman_active": true, "kinetic_energy": "O 87%"}, {"frequency_cm-1": 396, "symmetry": "A (∥ c)", "relative_intensity": 0, "raman_active": true, "kinetic_energy": "O 91%"}, {"frequency_cm-1": 440, "symmetry": "E (⊥ c)", "relative_intensity": 53, "raman_active": true, "kinetic_energy": "O 97%"}, {"frequency_cm-1": 444, "symmetry": "A (∥ c)", "relative_intensity": 13, "raman_active": true, "kinetic_energy": "O 97%"}, {"frequency_cm-1": 527, "symmetry": "A (∥ c)", "relative_intensity": 2, "raman_active": true, "kinetic_energy": "O 99%"}, {"frequency_cm-1": 537, "symmetry": "E (⊥ c)", "relative_intensity": 40, "raman_active": true, "kinetic_energy": "O 95%", "motion": "stretches Zr–O"}, {"frequency_cm-1": 558, "symmetry": "A (∥ c)", "relative_intensity": 47, "raman_active": true, "kinetic_energy": "O 96%", "motion": "stretches Sn–O and Zr–O"}, {"frequency_cm-1": 606, "symmetry": "E (⊥ c)", "relative_intensity": 33, "raman_active": true, "kinetic_energy": "O 96%", "motion": "stretches Sn–O and Zr–O"}, {"frequency_cm-1": 714, "symmetry": "A (∥ c)", "relative_intensity": 0, "raman_active": true, "kinetic_energy": "O 100%", "motion": "stretches Zr–O and Sn–O"}]}, "structure": {"cell": {"a": 5.228, "c": 14.203}, "sites": [["Ni", "3a", 0, 0, 0], ["Ni", "3a", 0, 0, 0.4963], ["Zr", "3a", 0, 0, 0.2043], ["Sn", "3a", 0, 0, 0.7007], ["O", "9b", 0.0014, 0.6995, 0.6005], ["O", "9b", 0.0303, 0.3604, 0.7653]], "relaxed_in": "r²SCAN+U (U = 2.4 eV on Ni)", "starting_structure": "a calculated one from the Alexandria database"}, "ground_state": {"method": "r²SCAN+U", "program": "dft", "energy_above_hull_meV_per_atom": 51, "magnetic_order": "ferrimagnetic"}, "notes_on_the_results": {"notes": ["The Born charges, as means over directions and each element's atoms, are 1.98 for Ni, 5.40 for Zr, 4.40 for Sn and −2.29 for O. A line's dipole needn't follow from the mean Born charges, since their principal values run from −3.44 to −1.48 for O.", "The remaining notes are on the crystal's structure and ground state.", "Its opposed Ni moments are equal, as in an antiferromagnet, and it counts as ferrimagnetic only because no symmetry relates their sites."]}, "run_times": {"this_property": ["r²SCAN+U finite-difference Γ-point phonons with their ground state (10 atoms, 98 k-points, spin-polarised): 2.4 min on 16 vCPUs (Intel Xeon).", "r²SCAN+U single point with Berry-phase polarisation, 21 runs (10 atoms, 5×5×5 k-mesh, spin-polarised): 23 to 66 s each on 4 vCPUs (Intel Xeon), summing to 20 min.", "HSE06 single point (10 atoms, 25 k-points, spin-polarised): 16 s on 16 vCPUs (Intel Xeon).", "HSE06 DFPT permittivity and Born charges with their ground state (10 atoms, 25 k-points, further k-points of its own for the field's response, spin-polarised): 3.6 min on 16 vCPUs (Intel Xeon).", "Together these used 3.0 vCPU-hours."]}}